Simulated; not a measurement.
{"material": "amorphous Si₀.₈Sm₀.₂O₁.₉ on GaN", "family": "amorphous insulators on GaN and silicon carbide", "design": {"channel": "GaN", "host": "Si", "guest": "Sm", "share": 0.2, "nitrogen": 0}, "what": "one periodic stack of amorphous Si₀.₈Sm₀.₂O₁.₉ and GaN(0001), with two interfaces", "formula": "Ga120Sm8H18N120O85Si32", "method": "Quenched from the melt with the learned potential PET-MAD, and partly relaxed in r²SCAN (our DFT code) with the channel's inner planes held. The barriers use this stack's line-up, HSE06 edges for the channel, and dielectric-dependent PBE0 edges for the vibrating glass. The channel is two mirrored halves, whose backs are capped with hydrogen and face each other across a gap.", "check_against_measurements": {"summary": "Barriers for holes were compared with 18 photoemission values from three groups, mostly of simple oxides on GaN. A change of insulator within one group's values was 0.63 eV off, against 1.03 eV for predicting no change, but among the metal oxides alone it was hardly better than predicting no change. Barriers for electrons failed the same check (1.6 eV off, no better than no change), and oxynitrides, the interface's own dipole and the other properties are unchecked.", "properties": {"barrier for holes": {"bar": "missed, with an error in a change of 0.63 eV, where 0.5 was allowed and predicting no change gives 1.03", "least_change_taken_as_resolved": "0.65 eV"}}, "failed": {"barrier for electrons": "an error in a change of 1.63 eV, against a bar of 0.50 and 1.60 for predicting no change"}}, "known_limit": "Against 12 measured cases on GaN and SiC, ten of this method's conduction edges were within about 0.8 eV, as often high as low. MgO's was about 3 eV too low, and that of an oxide of Al and Ti 1.5 eV too high. So a change in the barrier for electrons between insulators was no better than predicting none. Where our DFT code holds a lanthanide's 4f shell in the core, it uses pslibrary's PAW files with an added f projector. That projector was set by agreement with VASP, so a repeat in VASP isn't wholly independent.", "caveats": ["The learned potential treated Sm as Y. DFT has Sm with its 4f shell in the core, so the edges leave out any 4f levels.", "By our own rule, a cell is partly crystallised if its cations' strongest Bragg peak is over half a perfect crystal's. Glassy ones have 0.15 to 0.4 of it, and some lie between.", "The hybrid's gaps of these glasses can miss those of real films by about 2 eV either way. Silica's is 9.9 eV against a measured 8.9 (Afanas'ev and Stesmans, 2000), and MgO's barriers on GaN are 2.3 eV for holes and 0.1 for electrons, against a measured 1.2 and 2.8 (Supardan and colleagues, 2019)."], "against_photoemission": "This very pair wasn't compared. In the check's SiO₂ on GaN, the barrier for holes is within 0.1 eV of the median of 2 series of measurements (whose values span 1.2 eV). This design may miss by another amount.", "quench_ps": 13.8, "partly_crystallised": false, "strongest_bragg_peak_of_the_cations": 0.189, "barriers_ev": {"electrons": 3.835, "holes": 1.198}, "r2scan_gap_at_one_k_point_ev": 1.587, "largest_force_left_ev_angstrom": 0.069, "structure_from_learned_potential": {"lattice_angstrom": [[9.567, 5.524, 0.0], [-9.567, 5.524, 0.0], [0.0, 0.0, 47.546]], "sites_fractional": [["Ga", 0.0024, 0.5049, 0.5877], ["Ga", 0.1714, 0.8497, 0.5889], ["Ga", 0.999, 1.0, 0.5877], ["Ga", 0.1868, 0.347, 0.5921], ["Ga", 0.3275, 0.6633, 0.5894], ["Ga", 0.3353, 0.1592, 0.5927], ["Ga", 0.4884, 0.4869, 0.5891], ["Ga", 0.6682, 0.8336, 0.5917], ["Ga", 0.5093, 0.006, 0.591], ["Ga", 0.6752, 0.3374, 0.5906], ["Ga", 0.8338, 0.6676, 0.5893], ["Ga", 0.8408, 0.166, 0.5923], ["N", 0.1675, 0.6781, 0.5768], ["N", 0.3455, 0.005, 0.5755], ["N", 0.1707, 0.1694, 0.5783], ["N", 0.3387, 0.5065, 0.5741], ["N", 0.4991, 0.8322, 0.5788], ["N", 0.5024, 0.3278, 0.5776], ["N", 0.6601, 0.6604, 0.5785], ["N", 0.8326, 0.9985, 0.5756], ["N", 0.6777, 0.1716, 0.5774], ["N", 0.8363, 0.5026, 0.5749], ["N", 0.9987, 0.834, 0.5754], ["N", 0.0101, 0.3372, 0.5789], ["Ga", 0.167, 0.6688, 0.5354], ["Ga", 0.3356, 0.0015, 0.5352], ["Ga", 0.1681, 0.1677, 0.5363], ["Ga", 0.3336, 0.5004, 0.5344], ["Ga", 0.5001, 0.8334, 0.5365], ["Ga", 0.5004, 0.3319, 0.536], ["Ga", 0.6654, 0.6661, 0.5363], ["Ga", 0.8328, 0.9999, 0.5353], ["Ga", 0.6686, 0.1675, 0.5362], ["Ga", 0.8331, 0.5, 0.5348], ["Ga", 0.9997, 0.833, 0.5348], ["Ga", 0.0013, 0.3327, 0.5365], ["N", 0.0, 0.5, 0.522], ["N", 0.1667, 0.8333, 0.522], ["N", 0.0, 0.0, 0.522], ["N", 0.1667, 0.3333, 0.522], ["N", 0.3333, 0.6667, 0.522], ["N", 0.3333, 0.1667, 0.522], ["N", 0.5, 0.5, 0.522], ["N", 0.6667, 0.8333, 0.522], ["N", 0.5, 0.0, 0.522], ["N", 0.6667, 0.3333, 0.522], ["N", 0.8333, 0.6667, 0.522], ["N", 0.8333, 0.1667, 0.522], ["Ga", 0.0, 0.5, 0.4809], ["Ga", 0.1667, 0.8333, 0.4809], ["Ga", 0.0, 0.0, 0.4809], ["Ga", 0.1667, 0.3333, 0.4809], ["Ga", 0.3333, 0.6667, 0.4809], ["Ga", 0.3333, 0.1667, 0.4809], ["Ga", 0.5, 0.5, 0.4809], ["Ga", 0.6667, 0.8333, 0.4809], ["Ga", 0.5, 0.0, 0.4809], ["Ga", 0.6667, 0.3333, 0.4809], ["Ga", 0.8333, 0.6667, 0.4809], ["Ga", 0.8333, 0.1667, 0.4809], ["N", 0.1667, 0.6667, 0.4674], ["N", 0.3333, 1.0, 0.4674], ["N", 0.1667, 0.1667, 0.4674], ["N", 0.3333, 0.5, 0.4674], ["N", 0.5, 0.8333, 0.4674], ["N", 0.5, 0.3333, 0.4674], ["N", 0.6667, 0.6667, 0.4674], ["N", 0.8333, 1.0, 0.4674], ["N", 0.6667, 0.1667, 0.4674], ["N", 0.8333, 0.5, 0.4674], ["N", 0.0, 0.8333, 0.4674], ["N", 1.0, 0.3333, 0.4674], ["Ga", 0.1667, 0.6667, 0.4262], ["Ga", 0.3333, 1.0, 0.4262], ["Ga", 0.1667, 0.1667, 0.4262], ["Ga", 0.3333, 0.5, 0.4262], ["Ga", 0.5, 0.8333, 0.4262], ["Ga", 0.5, 0.3333, 0.4262], ["Ga", 0.6667, 0.6667, 0.4262], ["Ga", 0.8333, 1.0, 0.4262], ["Ga", 0.6667, 0.1667, 0.4262], ["Ga", 0.8333, 0.5, 0.4262], ["Ga", 0.0, 0.8333, 0.4262], ["Ga", 1.0, 0.3333, 0.4262], ["N", 0.0, 0.5, 0.4128], ["N", 0.1667, 0.8333, 0.4128], ["N", 0.0, 0.0, 0.4128], ["N", 0.1667, 0.3333, 0.4128], ["N", 0.3333, 0.6667, 0.4128], ["N", 0.3333, 0.1667, 0.4128], ["N", 0.5, 0.5, 0.4128], ["N", 0.6667, 0.8333, 0.4128], ["N", 0.5, 0.0, 0.4128], ["N", 0.6667, 0.3333, 0.4128], ["N", 0.8333, 0.6667, 0.4128], ["N", 0.8333, 0.1667, 0.4128], ["Ga", 0.0, 0.5, 0.3716], ["Ga", 0.1667, 0.8333, 0.3716], ["Ga", 0.0, 0.0, 0.3716], ["Ga", 0.1667, 0.3333, 0.3716], ["Ga", 0.3333, 0.6667, 0.3716], ["Ga", 0.3333, 0.1667, 0.3716], ["Ga", 0.5, 0.5, 0.3716], ["Ga", 0.6667, 0.8333, 0.3716], ["Ga", 0.5, 0.0, 0.3716], ["Ga", 0.6667, 0.3333, 0.3716], ["Ga", 0.8333, 0.6667, 0.3716], ["Ga", 0.8333, 0.1667, 0.3716], ["N", 0.1667, 0.6667, 0.3582], ["N", 0.3333, 1.0, 0.3582], ["N", 0.1667, 0.1667, 0.3582], ["N", 0.3333, 0.5, 0.3582], ["N", 0.5, 0.8333, 0.3582], ["N", 0.5, 0.3333, 0.3582], ["N", 0.6667, 0.6667, 0.3582], ["N", 0.8333, 1.0, 0.3582], ["N", 0.6667, 0.1667, 0.3582], ["N", 0.8333, 0.5, 0.3582], ["N", 0.0, 0.8333, 0.3582], ["N", 1.0, 0.3333, 0.3582], ["H", 0.3333, 1.0, 0.3367], ["H", 0.1667, 0.1667, 0.3367], ["H", 0.3333, 0.5, 0.3367], ["H", 0.5, 0.8333, 0.3367], ["H", 0.6667, 0.6667, 0.3367], ["H", 0.6667, 0.1667, 0.3367], ["H", 0.8333, 0.5, 0.3367], ["H", 0.0, 0.8333, 0.3367], ["H", 1.0, 0.3333, 0.3367], ["Ga", 0.9954, 0.501, 0.0024], ["Ga", 0.1622, 0.8311, 0.0007], ["Ga", 0.002, 0.0003, 0.0054], ["Ga", 0.1697, 0.3359, 0.0011], ["Ga", 0.3262, 0.663, 0.9988], ["Ga", 0.3465, 0.1649, 0.0014], ["Ga", 0.497, 0.505, 0.0001], ["Ga", 0.6659, 0.8352, 0.9946], ["Ga", 0.4926, 0.0111, 0.9999], ["Ga", 0.668, 0.3434, 0.9983], ["Ga", 0.8297, 0.6645, 0.9974], ["Ga", 0.8358, 0.1723, 0.0063], ["N", 0.1635, 0.6682, 0.0145], ["N", 0.3264, 0.9939, 0.0162], ["N", 0.1734, 0.1663, 0.0116], ["N", 0.3315, 0.5024, 0.0151], ["N", 0.499, 0.8396, 0.009], ["N", 0.5004, 0.3392, 0.0137], ["N", 0.6675, 0.6741, 0.012], ["N", 0.8336, 0.0018, 0.0123], ["N", 0.667, 0.1717, 0.0121], ["N", 0.8314, 0.5032, 0.0146], ["N", 0.9941, 0.8312, 0.0135], ["N", 0.0011, 0.3334, 0.0159], ["Ga", 0.167, 0.6671, 0.0548], ["Ga", 0.332, 0.9985, 0.0559], ["Ga", 0.1692, 0.1681, 0.0548], ["Ga", 0.334, 0.5011, 0.055], ["Ga", 0.4996, 0.8334, 0.0528], ["Ga", 0.5008, 0.3354, 0.0545], ["Ga", 0.6675, 0.6679, 0.0533], ["Ga", 0.8316, 0.9982, 0.0552], ["Ga", 0.6652, 0.168, 0.0548], ["Ga", 0.8329, 0.5007, 0.0547], ["Ga", 0.9989, 0.8305, 0.0549], ["Ga", 0.0015, 0.3349, 0.0562], ["N", 0.0, 0.5, 0.0681], ["N", 0.1667, 0.8333, 0.0681], ["N", 0.0, 0.0, 0.0681], ["N", 0.1667, 0.3333, 0.0681], ["N", 0.3333, 0.6667, 0.0681], ["N", 0.3333, 0.1667, 0.0681], ["N", 0.5, 0.5, 0.0681], ["N", 0.6667, 0.8333, 0.0681], ["N", 0.5, 0.0, 0.0681], ["N", 0.6667, 0.3333, 0.0681], ["N", 0.8333, 0.6667, 0.0681], ["N", 0.8333, 0.1667, 0.0681], ["Ga", 0.0, 0.5, 0.1092], ["Ga", 0.1667, 0.8333, 0.1092], ["Ga", 0.0, 0.0, 0.1092], ["Ga", 0.1667, 0.3333, 0.1092], ["Ga", 0.3333, 0.6667, 0.1092], ["Ga", 0.3333, 0.1667, 0.1092], ["Ga", 0.5, 0.5, 0.1092], ["Ga", 0.6667, 0.8333, 0.1092], ["Ga", 0.5, 0.0, 0.1092], ["Ga", 0.6667, 0.3333, 0.1092], ["Ga", 0.8333, 0.6667, 0.1092], ["Ga", 0.8333, 0.1667, 0.1092], ["N", 0.1667, 0.6667, 0.1227], ["N", 0.3333, 1.0, 0.1227], ["N", 0.1667, 0.1667, 0.1227], ["N", 0.3333, 0.5, 0.1227], ["N", 0.5, 0.8333, 0.1227], ["N", 0.5, 0.3333, 0.1227], ["N", 0.6667, 0.6667, 0.1227], ["N", 0.8333, 1.0, 0.1227], ["N", 0.6667, 0.1667, 0.1227], ["N", 0.8333, 0.5, 0.1227], ["N", 0.0, 0.8333, 0.1227], ["N", 1.0, 0.3333, 0.1227], ["Ga", 0.1667, 0.6667, 0.1639], ["Ga", 0.3333, 1.0, 0.1639], ["Ga", 0.1667, 0.1667, 0.1639], ["Ga", 0.3333, 0.5, 0.1639], ["Ga", 0.5, 0.8333, 0.1639], ["Ga", 0.5, 0.3333, 0.1639], ["Ga", 0.6667, 0.6667, 0.1639], ["Ga", 0.8333, 1.0, 0.1639], ["Ga", 0.6667, 0.1667, 0.1639], ["Ga", 0.8333, 0.5, 0.1639], ["Ga", 0.0, 0.8333, 0.1639], ["Ga", 1.0, 0.3333, 0.1639], ["N", 0.0, 0.5, 0.1773], ["N", 0.1667, 0.8333, 0.1773], ["N", 0.0, 0.0, 0.1773], ["N", 0.1667, 0.3333, 0.1773], ["N", 0.3333, 0.6667, 0.1773], ["N", 0.3333, 0.1667, 0.1773], ["N", 0.5, 0.5, 0.1773], ["N", 0.6667, 0.8333, 0.1773], ["N", 0.5, 0.0, 0.1773], ["N", 0.6667, 0.3333, 0.1773], ["N", 0.8333, 0.6667, 0.1773], ["N", 0.8333, 0.1667, 0.1773], ["Ga", 0.0, 0.5, 0.2185], ["Ga", 0.1667, 0.8333, 0.2185], ["Ga", 0.0, 0.0, 0.2185], ["Ga", 0.1667, 0.3333, 0.2185], ["Ga", 0.3333, 0.6667, 0.2185], ["Ga", 0.3333, 0.1667, 0.2185], ["Ga", 0.5, 0.5, 0.2185], ["Ga", 0.6667, 0.8333, 0.2185], ["Ga", 0.5, 0.0, 0.2185], ["Ga", 0.6667, 0.3333, 0.2185], ["Ga", 0.8333, 0.6667, 0.2185], ["Ga", 0.8333, 0.1667, 0.2185], ["N", 0.1667, 0.6667, 0.232], ["N", 0.3333, 1.0, 0.232], ["N", 0.1667, 0.1667, 0.232], ["N", 0.3333, 0.5, 0.232], ["N", 0.5, 0.8333, 0.232], ["N", 0.5, 0.3333, 0.232], ["N", 0.6667, 0.6667, 0.232], ["N", 0.8333, 1.0, 0.232], ["N", 0.6667, 0.1667, 0.232], ["N", 0.8333, 0.5, 0.232], ["N", 0.0, 0.8333, 0.232], ["N", 1.0, 0.3333, 0.232], ["H", 0.3333, 1.0, 0.2534], ["H", 0.1667, 0.1667, 0.2534], ["H", 0.3333, 0.5, 0.2534], ["H", 0.5, 0.8333, 0.2534], ["H", 0.6667, 0.6667, 0.2534], ["H", 0.6667, 0.1667, 0.2534], ["H", 0.8333, 0.5, 0.2534], ["H", 0.0, 0.8333, 0.2534], ["H", 1.0, 0.3333, 0.2534], ["O", 0.3569, 0.9889, 0.6714], ["O", 0.6974, 0.8602, 0.6294], ["O", 0.9455, 0.2744, 0.8543], ["O", 0.031, 0.6354, 0.8652], ["O", 0.7351, 0.1023, 0.776], ["Sm", 0.9875, 0.6737, 0.7695], ["O", 0.3662, 0.0496, 0.8155], ["Si", 0.6187, 0.1137, 0.9029], ["O", 0.1941, 0.1569, 0.6559], ["O", 0.87, 0.9832, 0.6745], ["O", 0.0713, 0.9817, 0.9275], ["O", 0.5974, 0.8171, 0.9041], ["Si", 0.7846, 0.2066, 0.8459], ["Si", 0.756, 0.5179, 0.9399], ["O", 0.9576, 0.8615, 0.7677], ["O", 0.3706, 0.4849, 0.9118], ["O", 0.9286, 0.5729, 0.7265], ["Si", 0.0091, 0.9973, 0.7872], ["O", 0.7714, 0.3247, 0.8291], ["O", 0.5308, 0.6733, 0.7501], ["O", 0.8009, 0.0107, 0.732], ["O", 0.7261, 0.2104, 0.8781], ["Si", 0.8399, 0.5227, 0.6402], ["O", 0.7069, 0.8782, 0.9576], ["O", 0.3253, 0.0912, 0.7644], ["O", 0.3738, 0.2877, 0.8016], ["O", 0.1427, 0.3393, 0.9639], ["O", 0.3261, 0.0363, 0.9257], ["O", 0.3086, 0.2932, 0.7362], ["O", 0.6754, 0.386, 0.9618], ["Si", 0.8063, 0.5586, 0.7055], ["Si", 0.0741, 0.7898, 0.877], ["Si", 0.1656, 0.2834, 0.7514], ["O", 0.3189, 0.5715, 0.7131], ["Si", 0.2993, 0.135, 0.7329], ["O", 0.9867, 0.5234, 0.6277], ["O", 0.0884, 0.8814, 0.6701], ["Si", 0.2149, 0.8419, 0.6766], ["O", 0.1369, 0.4949, 0.8134], ["O", 0.0628, 0.2991, 0.7308], ["Sm", 0.1471, 0.2864, 0.8473], ["O", 0.5208, 0.5689, 0.8013], ["Si", 0.6999, 0.0671, 0.7419], ["O", 0.4, 0.295, 0.9406], ["Si", 0.0023, 0.9947, 0.8977], ["O", 0.5842, 0.2569, 0.7884], ["Si", 0.113, 0.9947, 0.6455], ["O", 0.1998, 0.9757, 0.6197], ["O", 0.369, 0.4192, 0.8456], ["Sm", 0.9149, 0.9239, 0.714], ["Si", 0.3496, 0.2926, 0.6494], ["O", 0.3316, 0.704, 0.9017], ["Si", 0.606, 0.243, 0.7085], ["O", 0.8934, 0.0191, 0.8043], ["Si", 0.2045, 0.9297, 0.8209], ["O", 0.2673, 0.6203, 0.9628], ["O", 0.605, 0.2009, 0.6757], ["Si", 0.8369, 0.991, 0.6424], ["O", 0.1058, 0.9964, 0.8137], ["O", 0.6281, 0.5243, 0.923], ["O", 0.1506, 0.0302, 0.7205], ["O", 0.3401, 0.3675, 0.6197], ["Si", 0.7402, 0.0042, 0.8005], ["O", 0.859, 0.9819, 0.9091], ["O", 0.8541, 0.5346, 0.674], ["O", 0.2374, 0.5554, 0.6213], ["Si", 0.1309, 0.4741, 0.9542], ["Si", 0.7007, 0.3867, 0.8079], ["O", 0.366, 0.6824, 0.7873], ["Si", 0.1697, 0.9134, 0.9325], ["O", 0.5367, 0.9547, 0.7388], ["O", 0.1335, 0.7958, 0.9085], ["O", 0.8175, 0.5136, 0.7904], ["O", 0.4432, 0.1707, 0.7174], ["O", 0.7109, 0.0575, 0.8306], ["Si", 0.2674, 0.5371, 0.9006], ["O", 0.5276, 0.037, 0.6288], ["O", 0.4309, 0.209, 0.6366], ["Sm", 0.9491, 0.4379, 0.8876], ["O", 0.0963, 0.1431, 0.7703], ["Si", 0.14, 0.5707, 0.6447], ["O", 0.7114, 0.2093, 0.7264], ["O", 0.4944, 0.975, 0.8889], ["O", 0.8413, 0.657, 0.9597], ["O", 0.1434, 0.5932, 0.7593], ["Sm", 0.368, 0.7573, 0.7361], ["Si", 0.4158, 0.1724, 0.7918], ["Sm", 0.0839, 0.4882, 0.7134], ["O", 0.5756, 0.2156, 0.9183], ["O", 0.9735, 0.9737, 0.6278], ["O", 0.163, 0.8597, 0.9637], ["O", 0.8656, 0.1389, 0.6293], ["Si", 0.4709, 0.4646, 0.9344], ["O", 0.4766, 0.5379, 0.9639], ["Si", 0.2095, 0.5379, 0.7833], ["O", 0.4232, 0.3956, 0.6747], ["Sm", 0.2327, 0.6761, 0.8403], ["O", 0.9878, 0.4626, 0.9654], ["O", 0.1578, 0.7839, 0.8047], ["Sm", 0.4727, 0.5096, 0.7145], ["Si", 0.4684, 0.4306, 0.8207], ["O", 0.0983, 0.4681, 0.6701], ["O", 0.6941, 0.0676, 0.9267], ["O", 0.2009, 0.8868, 0.8543], ["Si", 0.4745, 0.8188, 0.8853], ["O", 0.1886, 0.4852, 0.8706], ["O", 0.1211, 0.4677, 0.9197], ["Si", 0.4467, 0.1784, 0.9392], ["O", 0.2129, 0.77, 0.7061], ["O", 0.0937, 0.1325, 0.8795], ["Si", 0.7147, 0.9294, 0.9255], ["O", 0.7129, 0.3805, 0.6281], ["O", 0.6308, 0.8413, 0.796], ["Si", 0.4846, 0.1078, 0.6529], ["O", 0.8479, 0.4954, 0.9167], ["O", 0.2014, 0.7358, 0.6511], ["O", 0.6113, 0.4305, 0.8287], ["O", 0.971, 0.8539, 0.8791], ["O", 0.849, 0.6612, 0.6274], ["O", 0.7684, 0.6807, 0.7091], ["O", 0.6581, 0.4111, 0.7122], ["Si", 0.522, 0.691, 0.7833], ["O", 0.4562, 0.132, 0.9723], ["O", 0.2373, 0.4157, 0.7729], ["O", 0.4469, 0.7734, 0.8532]]}, "structure_after_r2scan": {"lattice_angstrom": [[9.567, 5.524, 0.0], [-9.567, 5.524, 0.0], [0.0, 0.0, 47.546]], "sites_fractional": [["Ga", 0.0015, 0.5035, 0.5877], ["Ga", 0.1686, 0.8469, 0.5889], ["Ga", 0.9972, 0.9972, 0.5875], ["Ga", 0.1849, 0.3432, 0.5916], ["Ga", 0.3265, 0.6625, 0.5892], ["Ga", 0.336, 0.16, 0.5923], ["Ga", 0.4874, 0.4864, 0.5889], ["Ga", 0.6663, 0.8321, 0.5914], ["Ga", 0.5061, 0.003, 0.5908], ["Ga", 0.6737, 0.336, 0.5904], ["Ga", 0.8322, 0.6654, 0.5893], ["Ga", 0.8387, 0.1641, 0.5921], ["N", 0.1661, 0.6764, 0.5765], ["N", 0.3425, 0.0034, 0.5756], ["N", 0.1695, 0.1661, 0.578], ["N", 0.3366, 0.5046, 0.5741], ["N", 0.4979, 0.8307, 0.5783], ["N", 0.502, 0.3281, 0.5772], ["N", 0.6595, 0.6596, 0.5783], ["N", 0.8316, 0.9973, 0.5754], ["N", 0.6751, 0.1693, 0.5775], ["N", 0.8354, 0.501, 0.5748], ["N", 0.9963, 0.8315, 0.5752], ["N", 0.0088, 0.3355, 0.5789], ["Ga", 0.1668, 0.6688, 0.5354], ["Ga", 0.3353, 0.0013, 0.5353], ["Ga", 0.1678, 0.1671, 0.5362], ["Ga", 0.3336, 0.5004, 0.5343], ["Ga", 0.4998, 0.8332, 0.5364], ["Ga", 0.5004, 0.3321, 0.5359], ["Ga", 0.6654, 0.666, 0.5363], ["Ga", 0.8326, 0.9998, 0.5353], ["Ga", 0.6682, 0.1672, 0.5363], ["Ga", 0.8331, 0.5, 0.5348], ["Ga", 0.9993, 0.8326, 0.5349], ["Ga", 0.0011, 0.3324, 0.5366], ["N", 0.0, 0.5, 0.522], ["N", 0.1667, 0.8333, 0.522], ["N", 0.0, 0.0, 0.522], ["N", 0.1667, 0.3333, 0.522], ["N", 0.3333, 0.6667, 0.522], ["N", 0.3333, 0.1667, 0.522], ["N", 0.5, 0.5, 0.522], ["N", 0.6667, 0.8333, 0.522], ["N", 0.5, 0.0, 0.522], ["N", 0.6667, 0.3333, 0.522], ["N", 0.8333, 0.6667, 0.522], ["N", 0.8333, 0.1667, 0.522], ["Ga", 0.0, 0.5, 0.4809], ["Ga", 0.1667, 0.8333, 0.4809], ["Ga", 0.0, 0.0, 0.4809], ["Ga", 0.1667, 0.3333, 0.4809], ["Ga", 0.3333, 0.6667, 0.4809], ["Ga", 0.3333, 0.1667, 0.4809], ["Ga", 0.5, 0.5, 0.4809], ["Ga", 0.6667, 0.8333, 0.4809], ["Ga", 0.5, 0.0, 0.4809], ["Ga", 0.6667, 0.3333, 0.4809], ["Ga", 0.8333, 0.6667, 0.4809], ["Ga", 0.8333, 0.1667, 0.4809], ["N", 0.1667, 0.6667, 0.4674], ["N", 0.3333, 1.0, 0.4674], ["N", 0.1667, 0.1667, 0.4674], ["N", 0.3333, 0.5, 0.4674], ["N", 0.5, 0.8333, 0.4674], ["N", 0.5, 0.3333, 0.4674], ["N", 0.6667, 0.6667, 0.4674], ["N", 0.8333, 1.0, 0.4674], ["N", 0.6667, 0.1667, 0.4674], ["N", 0.8333, 0.5, 0.4674], ["N", 0.0, 0.8333, 0.4674], ["N", 1.0, 0.3333, 0.4674], ["Ga", 0.1667, 0.6667, 0.4262], ["Ga", 0.3333, 1.0, 0.4262], ["Ga", 0.1667, 0.1667, 0.4262], ["Ga", 0.3333, 0.5, 0.4262], ["Ga", 0.5, 0.8333, 0.4262], ["Ga", 0.5, 0.3333, 0.4262], ["Ga", 0.6667, 0.6667, 0.4262], ["Ga", 0.8333, 1.0, 0.4262], ["Ga", 0.6667, 0.1667, 0.4262], ["Ga", 0.8333, 0.5, 0.4262], ["Ga", 0.0, 0.8333, 0.4262], ["Ga", 1.0, 0.3333, 0.4262], ["N", 0.0, 0.5, 0.4128], ["N", 0.1667, 0.8333, 0.4128], ["N", 0.0, 0.0, 0.4128], ["N", 0.1667, 0.3333, 0.4128], ["N", 0.3333, 0.6667, 0.4128], ["N", 0.3333, 0.1667, 0.4128], ["N", 0.5, 0.5, 0.4128], ["N", 0.6667, 0.8333, 0.4128], ["N", 0.5, 0.0, 0.4128], ["N", 0.6667, 0.3333, 0.4128], ["N", 0.8333, 0.6667, 0.4128], ["N", 0.8333, 0.1667, 0.4128], ["Ga", 0.0, 0.5, 0.3716], ["Ga", 0.1667, 0.8333, 0.3716], ["Ga", 0.0, 0.0, 0.3716], ["Ga", 0.1667, 0.3333, 0.3716], ["Ga", 0.3333, 0.6667, 0.3716], ["Ga", 0.3333, 0.1667, 0.3716], ["Ga", 0.5, 0.5, 0.3716], ["Ga", 0.6667, 0.8333, 0.3716], ["Ga", 0.5, 0.0, 0.3716], ["Ga", 0.6667, 0.3333, 0.3716], ["Ga", 0.8333, 0.6667, 0.3716], ["Ga", 0.8333, 0.1667, 0.3716], ["N", 0.1667, 0.6667, 0.3582], ["N", 0.3333, 1.0, 0.3582], ["N", 0.1667, 0.1667, 0.3582], ["N", 0.3333, 0.5, 0.3582], ["N", 0.5, 0.8333, 0.3582], ["N", 0.5, 0.3333, 0.3582], ["N", 0.6667, 0.6667, 0.3582], ["N", 0.8333, 1.0, 0.3582], ["N", 0.6667, 0.1667, 0.3582], ["N", 0.8333, 0.5, 0.3582], ["N", 0.0, 0.8333, 0.3582], ["N", 1.0, 0.3333, 0.3582], ["H", 0.3333, 1.0, 0.3367], ["H", 0.1667, 0.1667, 0.3367], ["H", 0.3333, 0.5, 0.3367], ["H", 0.5, 0.8333, 0.3367], ["H", 0.6667, 0.6667, 0.3367], ["H", 0.6667, 0.1667, 0.3367], ["H", 0.8333, 0.5, 0.3367], ["H", 0.0, 0.8333, 0.3367], ["H", 1.0, 0.3333, 0.3367], ["Ga", 0.9955, 0.5009, 0.0021], ["Ga", 0.1623, 0.8309, 0.0005], ["Ga", 0.0011, 0.9999, 0.0046], ["Ga", 0.1693, 0.3355, 0.0008], ["Ga", 0.3254, 0.6621, 0.9986], ["Ga", 0.3462, 0.1641, 0.0008], ["Ga", 0.4965, 0.504, 0.9999], ["Ga", 0.6665, 0.8351, 0.9951], ["Ga", 0.492, 0.0104, 0.9993], ["Ga", 0.6686, 0.3433, 0.9981], ["Ga", 0.8291, 0.6642, 0.9972], ["Ga", 0.8357, 0.1723, 0.0057], ["N", 0.1636, 0.6679, 0.0145], ["N", 0.3261, 0.9938, 0.0161], ["N", 0.173, 0.166, 0.0116], ["N", 0.3315, 0.502, 0.015], ["N", 0.4985, 0.839, 0.009], ["N", 0.5002, 0.3378, 0.0135], ["N", 0.6666, 0.6729, 0.0121], ["N", 0.8334, 0.0019, 0.0127], ["N", 0.6665, 0.171, 0.0122], ["N", 0.8318, 0.5033, 0.0145], ["N", 0.9938, 0.8311, 0.0132], ["N", 0.0011, 0.3331, 0.0158], ["Ga", 0.1669, 0.6671, 0.0546], ["Ga", 0.332, 0.9986, 0.0557], ["Ga", 0.1692, 0.168, 0.0545], ["Ga", 0.3339, 0.5011, 0.0548], ["Ga", 0.4994, 0.8335, 0.0526], ["Ga", 0.5006, 0.3351, 0.0543], ["Ga", 0.6672, 0.6676, 0.0532], ["Ga", 0.8318, 0.9985, 0.0551], ["Ga", 0.6651, 0.1679, 0.0546], ["Ga", 0.833, 0.5008, 0.0545], ["Ga", 0.9987, 0.8306, 0.0546], ["Ga", 0.0014, 0.3349, 0.0559], ["N", 0.0, 0.5, 0.0681], ["N", 0.1667, 0.8333, 0.0681], ["N", 0.0, 0.0, 0.0681], ["N", 0.1667, 0.3333, 0.0681], ["N", 0.3333, 0.6667, 0.0681], ["N", 0.3333, 0.1667, 0.0681], ["N", 0.5, 0.5, 0.0681], ["N", 0.6667, 0.8333, 0.0681], ["N", 0.5, 0.0, 0.0681], ["N", 0.6667, 0.3333, 0.0681], ["N", 0.8333, 0.6667, 0.0681], ["N", 0.8333, 0.1667, 0.0681], ["Ga", 0.0, 0.5, 0.1092], ["Ga", 0.1667, 0.8333, 0.1092], ["Ga", 0.0, 0.0, 0.1092], ["Ga", 0.1667, 0.3333, 0.1092], ["Ga", 0.3333, 0.6667, 0.1092], ["Ga", 0.3333, 0.1667, 0.1092], ["Ga", 0.5, 0.5, 0.1092], ["Ga", 0.6667, 0.8333, 0.1092], ["Ga", 0.5, 0.0, 0.1092], ["Ga", 0.6667, 0.3333, 0.1092], ["Ga", 0.8333, 0.6667, 0.1092], ["Ga", 0.8333, 0.1667, 0.1092], ["N", 0.1667, 0.6667, 0.1227], ["N", 0.3333, 1.0, 0.1227], ["N", 0.1667, 0.1667, 0.1227], ["N", 0.3333, 0.5, 0.1227], ["N", 0.5, 0.8333, 0.1227], ["N", 0.5, 0.3333, 0.1227], ["N", 0.6667, 0.6667, 0.1227], ["N", 0.8333, 1.0, 0.1227], ["N", 0.6667, 0.1667, 0.1227], ["N", 0.8333, 0.5, 0.1227], ["N", 0.0, 0.8333, 0.1227], ["N", 1.0, 0.3333, 0.1227], ["Ga", 0.1667, 0.6667, 0.1639], ["Ga", 0.3333, 1.0, 0.1639], ["Ga", 0.1667, 0.1667, 0.1639], ["Ga", 0.3333, 0.5, 0.1639], ["Ga", 0.5, 0.8333, 0.1639], ["Ga", 0.5, 0.3333, 0.1639], ["Ga", 0.6667, 0.6667, 0.1639], ["Ga", 0.8333, 1.0, 0.1639], ["Ga", 0.6667, 0.1667, 0.1639], ["Ga", 0.8333, 0.5, 0.1639], ["Ga", 0.0, 0.8333, 0.1639], ["Ga", 1.0, 0.3333, 0.1639], ["N", 0.0, 0.5, 0.1773], ["N", 0.1667, 0.8333, 0.1773], ["N", 0.0, 0.0, 0.1773], ["N", 0.1667, 0.3333, 0.1773], ["N", 0.3333, 0.6667, 0.1773], ["N", 0.3333, 0.1667, 0.1773], ["N", 0.5, 0.5, 0.1773], ["N", 0.6667, 0.8333, 0.1773], ["N", 0.5, 0.0, 0.1773], ["N", 0.6667, 0.3333, 0.1773], ["N", 0.8333, 0.6667, 0.1773], ["N", 0.8333, 0.1667, 0.1773], ["Ga", 0.0, 0.5, 0.2185], ["Ga", 0.1667, 0.8333, 0.2185], ["Ga", 0.0, 0.0, 0.2185], ["Ga", 0.1667, 0.3333, 0.2185], ["Ga", 0.3333, 0.6667, 0.2185], ["Ga", 0.3333, 0.1667, 0.2185], ["Ga", 0.5, 0.5, 0.2185], ["Ga", 0.6667, 0.8333, 0.2185], ["Ga", 0.5, 0.0, 0.2185], ["Ga", 0.6667, 0.3333, 0.2185], ["Ga", 0.8333, 0.6667, 0.2185], ["Ga", 0.8333, 0.1667, 0.2185], ["N", 0.1667, 0.6667, 0.232], ["N", 0.3333, 1.0, 0.232], ["N", 0.1667, 0.1667, 0.232], ["N", 0.3333, 0.5, 0.232], ["N", 0.5, 0.8333, 0.232], ["N", 0.5, 0.3333, 0.232], ["N", 0.6667, 0.6667, 0.232], ["N", 0.8333, 1.0, 0.232], ["N", 0.6667, 0.1667, 0.232], ["N", 0.8333, 0.5, 0.232], ["N", 0.0, 0.8333, 0.232], ["N", 1.0, 0.3333, 0.232], ["H", 0.3333, 1.0, 0.2534], ["H", 0.1667, 0.1667, 0.2534], ["H", 0.3333, 0.5, 0.2534], ["H", 0.5, 0.8333, 0.2534], ["H", 0.6667, 0.6667, 0.2534], ["H", 0.6667, 0.1667, 0.2534], ["H", 0.8333, 0.5, 0.2534], ["H", 0.0, 0.8333, 0.2534], ["H", 1.0, 0.3333, 0.2534], ["O", 0.3433, 0.9861, 0.6712], ["O", 0.6916, 0.8568, 0.629], ["O", 0.9396, 0.2533, 0.8531], ["O", 0.0256, 0.632, 0.8638], ["O", 0.7169, 0.09, 0.7736], ["Sm", 0.9847, 0.6705, 0.7706], ["O", 0.3624, 0.0502, 0.8183], ["Si", 0.6152, 0.1034, 0.9035], ["O", 0.1873, 0.1499, 0.6549], ["O", 0.8642, 0.9787, 0.6742], ["O", 0.0672, 0.9741, 0.9278], ["O", 0.5957, 0.8082, 0.9067], ["Si", 0.7802, 0.1966, 0.8459], ["Si", 0.7526, 0.5135, 0.9397], ["O", 0.9551, 0.8636, 0.7673], ["O", 0.3657, 0.4749, 0.9116], ["O", 0.9189, 0.565, 0.7268], ["Si", 0.0073, 0.9973, 0.7873], ["O", 0.7743, 0.3276, 0.8324], ["O", 0.5265, 0.6728, 0.7507], ["O", 0.8194, 0.0177, 0.7328], ["O", 0.7212, 0.1939, 0.8782], ["Si", 0.838, 0.5187, 0.6401], ["O", 0.7181, 0.8798, 0.9586], ["O", 0.3343, 0.094, 0.7669], ["O", 0.3702, 0.2867, 0.8057], ["O", 0.1408, 0.3375, 0.9637], ["O", 0.321, 0.0281, 0.9249], ["O", 0.3197, 0.2881, 0.7368], ["O", 0.6747, 0.3803, 0.9615], ["Si", 0.7991, 0.5476, 0.7051], ["Si", 0.0675, 0.7828, 0.8771], ["Si", 0.1761, 0.2785, 0.7512], ["O", 0.317, 0.5731, 0.7117], ["Si", 0.3099, 0.1303, 0.7346], ["O", 0.9856, 0.5225, 0.6274], ["O", 0.0755, 0.8764, 0.6708], ["Si", 0.2037, 0.8383, 0.6777], ["O", 0.1332, 0.4783, 0.8133], ["O", 0.0735, 0.2853, 0.7293], ["Sm", 0.1473, 0.2717, 0.8438], ["O", 0.5287, 0.5648, 0.8006], ["Si", 0.7069, 0.064, 0.7389], ["O", 0.396, 0.2865, 0.9406], ["Si", 0.0009, 0.9895, 0.8978], ["O", 0.5839, 0.2588, 0.7922], ["Si", 0.1039, 0.9868, 0.6452], ["O", 0.1888, 0.9623, 0.6201], ["O", 0.3719, 0.4377, 0.8464], ["Sm", 0.9227, 0.9167, 0.7139], ["Si", 0.3427, 0.2844, 0.6486], ["O", 0.3284, 0.6925, 0.8995], ["Si", 0.6073, 0.2324, 0.7076], ["O", 0.8905, 0.0245, 0.8023], ["Si", 0.2008, 0.9278, 0.8223], ["O", 0.2669, 0.6189, 0.9626], ["O", 0.5968, 0.1906, 0.6745], ["Si", 0.8308, 0.9874, 0.6423], ["O", 0.0981, 0.9904, 0.8145], ["O", 0.6226, 0.515, 0.9226], ["O", 0.1629, 0.0233, 0.7219], ["O", 0.3349, 0.3624, 0.6192], ["Si", 0.7337, 0.0019, 0.7987], ["O", 0.8589, 0.9825, 0.9087], ["O", 0.8538, 0.5296, 0.6739], ["O", 0.2406, 0.5626, 0.6215], ["Si", 0.13, 0.4731, 0.9539], ["Si", 0.6998, 0.3878, 0.8117], ["O", 0.3626, 0.6728, 0.7898], ["Si", 0.1652, 0.9048, 0.9322], ["O", 0.5513, 0.9516, 0.7297], ["O", 0.1273, 0.7861, 0.9084], ["O", 0.8133, 0.5133, 0.7935], ["O", 0.4502, 0.1545, 0.7194], ["O", 0.7, 0.0558, 0.8281], ["Si", 0.2619, 0.5249, 0.8999], ["O", 0.5135, 0.0224, 0.6286], ["O", 0.4229, 0.1999, 0.6349], ["Sm", 0.9428, 0.4286, 0.8861], ["O", 0.1082, 0.145, 0.772], ["Si", 0.1382, 0.5694, 0.6449], ["O", 0.726, 0.2106, 0.7236], ["O", 0.4909, 0.9625, 0.8904], ["O", 0.8335, 0.6533, 0.9596], ["O", 0.1391, 0.582, 0.7602], ["Sm", 0.3656, 0.7591, 0.7362], ["Si", 0.4158, 0.1743, 0.7951], ["Sm", 0.073, 0.4709, 0.7131], ["O", 0.5716, 0.2072, 0.918], ["O", 0.9667, 0.9699, 0.6273], ["O", 0.1614, 0.8521, 0.9635], ["O", 0.859, 0.135, 0.6291], ["Si", 0.4662, 0.4556, 0.9342], ["O", 0.4724, 0.5298, 0.9636], ["Si", 0.2081, 0.5278, 0.7837], ["O", 0.4196, 0.3852, 0.6737], ["Sm", 0.2424, 0.6719, 0.8404], ["O", 0.9874, 0.4624, 0.9652], ["O", 0.1623, 0.7865, 0.8052], ["Sm", 0.4806, 0.5143, 0.7135], ["Si", 0.4716, 0.4366, 0.8229], ["O", 0.0953, 0.4578, 0.6686], ["O", 0.6921, 0.0619, 0.9279], ["O", 0.1959, 0.8857, 0.8555], ["Si", 0.479, 0.8101, 0.8861], ["O", 0.179, 0.471, 0.8704], ["O", 0.1197, 0.4641, 0.9197], ["Si", 0.4416, 0.1691, 0.9385], ["O", 0.2001, 0.7685, 0.7073], ["O", 0.097, 0.1245, 0.8793], ["Si", 0.7176, 0.9267, 0.9264], ["O", 0.711, 0.3767, 0.6278], ["O", 0.629, 0.8372, 0.7959], ["Si", 0.4735, 0.0973, 0.6524], ["O", 0.8467, 0.4948, 0.9168], ["O", 0.192, 0.7314, 0.6526], ["O", 0.61, 0.4313, 0.8325], ["O", 0.9632, 0.8456, 0.8796], ["O", 0.8446, 0.6563, 0.6273], ["O", 0.7539, 0.6651, 0.7079], ["O", 0.6532, 0.3986, 0.7107], ["Si", 0.5199, 0.6856, 0.784], ["O", 0.4527, 0.1247, 0.9716], ["O", 0.246, 0.4157, 0.7714], ["O", 0.4642, 0.7727, 0.8536]]}, "definitions": "The barrier for holes is the channel's valence edge less the insulator's, and that for electrons is the insulator's conduction edge less the channel's. By our own rule, the glass's valence edge passes over one filled level for every 20 anions, which in oxides usually puts it 0.2 to 0.7 eV under the highest, and with nitrogen can put it further. Its conduction edge passes over up to as many empty levels that are spread over fewer than ten atoms.", "run_times": ["r²SCAN and HSE06 on the channel's crystal in our DFT code (4 atoms): 11 s on 16 vCPUs (Intel Xeon).", "melt, quench and vibrations of the glass with PET-MAD, 6 runs (116 atoms): 2,537 to 2,732 s each on 4 vCPUs (AMD EPYC).", "r²SCAN relaxation of the glass in our DFT code, 6 runs (116 atoms): 136 to 487 s each on 16 vCPUs (AMD EPYC, Intel Xeon).", "levels of the glass in our DFT code, once with HSE06 and twice with dielectric-dependent PBE0, 6 runs (116 atoms): 236 to 790 s each on 16 vCPUs (AMD EPYC, Intel Xeon).", "melt and quench of the insulator on the channel with PET-MAD, 10 runs (293 atoms): 911 to 1,542 s each on 16 vCPUs (AMD EPYC, Intel Xeon).", "r²SCAN relaxation of the stack in our DFT code, 10 runs (383 atoms): 429 to 1,152 s each on 16 vCPUs (AMD EPYC, Intel Xeon)."]}